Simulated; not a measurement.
{"material": "amorphous Si₇₅Zr₂₅ oxynitride with 59% N", "nominal_atomic_percent": {"N": 35.81, "O": 24.89, "Si": 29.48, "Zr": 9.83}, "how_its_cells_were_made": "The learned potential PET-MAD-S 1.6 cooled 6 melts of about 100 atoms (starting temperature 3700 to 4300 K) at 82 to 95 K/ps, with its pressure corrected to DFT's, to 45% of their starting temperature, and then to 300 K in a few ps. VASP, in r²SCAN+rVV10 without spin, then relaxed each glass's atoms and volume at 0 K. Springs kept the hot anions from pairing. So fast a quench leaves more disorder than a real glass has, and the composition may really crystallise or unmix.", "cell": "Number 5 of 6. One cell's values scatter about the glass's.", "atoms_in_the_cell": {"N": 36, "O": 26, "Si": 30, "Zr": 10}, "structure": {"method": "A learned potential's quench, last relaxed in r²SCAN+rVV10 by our DFT code.", "cubic_cell_side_angstrom": 10.767, "positions_angstrom": {"N": [[5.34, 0.96, 7.58], [3.49, 5.92, 1.49], [7.9, 4.39, 0.83], [7.52, 3.42, 8.83], [4.75, 3.73, 7.78], [2.94, 5.0, 9.69], [4.76, 9.28, 9.01], [3.15, 2.07, 9.18], [6.35, 6.87, 0.93], [5.25, 0.55, 10.41], [6.89, 5.33, 7.0], [7.26, 2.2, 6.04], [5.14, 0.61, 2.14], [3.09, 8.16, 4.76], [1.62, 9.98, 3.05], [0.53, 0.7, 9.61], [4.32, 3.17, 0.79], [1.62, 2.81, 0.2], [10.53, 4.06, 1.86], [3.57, 7.73, 10.39], [3.31, 7.33, 7.64], [5.2, 0.49, 4.85], [8.9, 3.06, 3.55], [0.36, 1.3, 1.99], [7.03, 1.92, 0.5], [2.58, 0.23, 0.72], [9.09, 1.34, 7.98], [0.49, 8.07, 4.87], [8.08, 7.31, 5.62], [10.69, 9.02, 0.02], [3.96, 5.82, 5.68], [5.5, 8.21, 5.8], [7.34, 10.42, 9.28], [7.43, 10.18, 6.61], [1.25, 5.03, 6.62], [9.26, 3.65, 6.3]], "O": [[7.38, 7.75, 7.97], [1.06, 6.52, 10.73], [1.01, 1.93, 4.79], [2.11, 4.52, 3.66], [6.69, 9.18, 3.49], [8.4, 10.73, 1.37], [0.83, 1.18, 7.19], [4.48, 8.37, 2.22], [8.94, 8.91, 2.8], [0.06, 7.57, 2.15], [1.8, 9.25, 8.79], [3.15, 2.04, 6.41], [9.04, 6.87, 0.23], [5.16, 3.02, 3.62], [5.27, 5.88, 3.19], [3.03, 1.69, 3.18], [8.49, 5.88, 2.61], [10.56, 5.48, 4.38], [2.13, 10.42, 5.63], [7.13, 4.5, 4.5], [5.84, 5.69, 9.3], [6.6, 9.44, 0.82], [0.01, 3.4, 8.39], [9.84, 9.59, 8.25], [9.56, 2.52, 10.65], [9.59, 5.89, 7.7]], "Si": [[7.08, 8.52, 6.4], [3.94, 7.51, 6.09], [4.9, 6.78, 1.88], [7.55, 9.53, 2.2], [4.71, 1.47, 3.53], [7.17, 0.22, 0.15], [1.72, 9.21, 4.58], [2.7, 6.27, 0.03], [0.33, 9.78, 9.33], [5.33, 1.79, 0.83], [0.09, 2.7, 0.93], [6.29, 0.79, 6.14], [8.24, 2.68, 7.4], [8.87, 4.2, 2.27], [8.5, 10.52, 8.01], [8.0, 3.09, 10.51], [10.69, 1.75, 8.37], [8.1, 3.32, 5.0], [4.11, 2.16, 7.75], [5.65, 10.73, 8.89], [1.97, 0.72, 2.32], [8.16, 6.4, 7.13], [1.82, 1.21, 5.96], [7.85, 6.07, 1.06], [3.23, 8.46, 8.87], [6.2, 4.45, 8.27], [10.6, 7.38, 0.55], [2.01, 1.28, 10.25], [10.48, 4.54, 7.2], [3.1, 3.44, 10.33]], "Zr": [[9.67, 7.24, 4.0], [10.53, 9.93, 1.87], [5.96, 7.56, 9.73], [3.12, 5.14, 7.6], [1.73, 6.16, 4.9], [4.19, 9.77, 0.62], [6.04, 5.9, 5.16], [3.83, 4.18, 2.64], [4.81, 9.36, 4.05], [0.23, 3.46, 3.85]]}}, "density": {"method": "The volume that VASP's r²SCAN+rVV10 gave after the learned potential's quench.", "known_error": "It was 4% from the measured density (root mean square) in 45 oxide glasses and dense films.", "g_per_cm3": 3.56}, "thermal_conductivity": {"method": "Calculated by the harmonic theory of Allen and Feldman, in r²SCAN+rVV10 without spin, by our plane-wave PAW DFT code. That relaxed the cell's atoms again at its volume, to 0.003 eV/Å, and found its force constants by perturbation theory, at 500 eV and Γ. They were interpolated to 4×4×4 wavevectors, with the long-ranged forces of the Born charges. A mode's diffusivity sums its couplings to the others by the heat flux, and we gave that sum's delta function a Gaussian's standard deviation of 1.5 meV, which is four spacings of the lower half of the modes. The modes have Bose–Einstein statistics, and the structure is frozen at every temperature. Anharmonicity, the long free paths of sound waves, any electrons' heat and a film's interfaces are left out.", "known_error": "It usually reads low, and it failed its check on films. For about 55 bulk oxide glasses at room temperature, it gave a median 0.8 of the measured value, and 0.65 to 1.1 for eight in ten. About a quarter of those were measured as diffusivities, which we multiplied by our own heat capacities. For 19 oxide and nitride films the median was 0.8 too, but that range was 0.5 to 1.6, and it predicted the changes between one laboratory's films no better than assuming none. In–Zn and In–Ga–Zn oxides read 0.45 to 0.75, and no oxide of Hf or Zr could be checked. Other temperatures are nearly unchecked, and the cold values can be much lower still, as Si₃N₄'s was at 100 K.", "at_300_k_w_per_m_k": 0.996, "along_x_y_and_z_at_300_k_w_per_m_k": [1.05, 1.02, 0.917], "by_temperature_w_per_m_k": {"100 K": 0.41, "150 K": 0.623, "200 K": 0.784, "250 K": 0.905, "300 K": 0.996, "400 K": 1.12, "500 K": 1.19, "600 K": 1.24}}, "dielectric_response": {"method": "Perturbation theory in r²SCAN+rVV10 by our DFT code, on a shifted 2×2×2 mesh, with the ions' part from the harmonic modes at Γ. One soft mode can dominate that part in a cell.", "known_error": "These weren't themselves checked against measurements. In 356 oxide cells both constants were a median 2% above those of a method in VASP, whose static constant erred by about 25% against measured oxides. That one was 1.6 to 1.8 times too high for five of nine films with much La or Zr, and only 0.4 to 0.6 of the four highest measured constants, those of Nb₂O₅, SrTa₂O₆, LaLuO₃ and a bismuth borate.", "electronic_dielectric_constant": 4.07, "static_dielectric_constant": 12.0, "mean_born_charges_e": {"N": -2.52, "O": -2.15, "Si": 3.36, "Zr": 4.6}}, "run_times": ["r²SCAN+rVV10 relaxation, perturbation theory with a field and Allen–Feldman sums in our DFT code (102 atoms): 423 s on 16 vCPUs (AMD EPYC)."]}